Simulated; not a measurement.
{"formula": "ZrS3", "space_group": "P2_1/m", "property": "relaxed structure and ground state", "method": {"name": "r²SCAN0", "program": "dft", "in_general": "The crystal is relaxed with density functional theory in a plane-wave PAW code, using r²SCAN0, a hybrid of r²SCAN with a quarter of exact exchange, with spin. DFT starts from a learned potential's guess (PET-MAD or PET-OMat) where that lies near the starting structure, and from the starting structure too where the guess goes far. A few collinear magnetic orders are tried wherever a moment survives, and the relaxation keeps the starting symmetry unless such an order lowers it. All this is at 0 K, for perfectly ordered crystals, without zero-point energy, spin–orbit coupling, a Hubbard U or long-range dispersion forces. Here r²SCAN relaxes each crystal first and searches its magnetic orders. r²SCAN0 then relaxes it again on a coarser k-mesh, and its energy is corrected to the usual mesh by the change that r²SCAN shows between the two. In HSE06, where we tested it, that leaves an error of about 2 meV per atom in an insulator, and up to 20 in a metal. Where both functionals give a crystal no moments and a gap of over 0.15 eV, and r²SCAN shows that the coarser mesh displaces its structure, that is corrected in the same way."}, "structure": {"cell": {"a": 5.173, "b": 3.637, "c": 9.237, "beta": 97.57}, "sites": [["Zr", "2e", 0.2147, 0.25, 0.3495], ["S", "2e", 0.024, 0.25, 0.8205], ["S", "2e", 0.6277, 0.25, 0.821], ["S", "2e", 0.7377, 0.25, 0.4476]], "relaxed_in": "r²SCAN0", "starting_structure": "a calculated one from the Materials Project", "before_relaxation": {"space_group": "P2_1/m", "cell": {"a": 5.178, "b": 3.652, "c": 9.198, "beta": 97.42}, "sites": [["Zr", "2e", 0.2152, 0.25, 0.3482], ["S", "2e", 0.0234, 0.25, 0.8238], ["S", "2e", 0.6257, 0.25, 0.8241], ["S", "2e", 0.7379, 0.25, 0.4472]]}}, "values": {"volume_Å3_per_atom": 21.53, "density_g_per_cm3": 3.61, "formation_energy_eV_per_atom": -1.502, "band_gap_eV": 2.95, "least_direct_gap_eV": 2.97, "magnetic_order": "none"}, "notes_on_the_results": {"notes": ["Relaxed ZrS₃: space group P2_1/m, 8 atoms in the primitive cell, 21.53 Å³ per atom, 3.61 g/cm³", "Neighbours: Zr has 8 S (2 at 2.60, 4 at 2.61 and 2 at 2.74 Å). S1 has 1 S at 2.05 Å and 2 Zr at 2.61 Å. S2 has 1 S at 2.05 Å and 2 Zr at 2.61 Å. S3 has 4 Zr (2 at 2.60 and 2 at 2.74 Å). The shortest Zr–Zr distance is 3.64 Å.", "The strongest bonds, judged by their lengths, form layers, and the shortest contact between those is S–S at 3.82 Å.", "Formation energy: −1.502 eV per atom, from ω-Zr (space group P6/mmm; r²SCAN0 puts this form 18 meV per atom lower than hcp Zr) and orthorhombic S₈ (space group Fddd).", "Magnetism: no moments.", "r²SCAN had relaxed the crystal to 21.69 Å³ per atom.", "Band gap (r²SCAN0): 2.95 eV, indirect, from Γ to the zone-boundary point k = (0, 0, 0.5). The least direct gap is 2.97 eV, at the zone-boundary point k = (0, 0, 0.5). On this structure r²SCAN's gap is 1.49 eV, and its least direct gap is 1.51 eV. Here k is in the reciprocal axes of the conventional cell."]}, "run_times": {"this_calculation": ["r²SCAN single point, 3 runs (8 atoms): from 4 s (32 k-points) to 10 s (210 k-points) on 4 vCPUs, summing to 20 s.", "r²SCAN relaxation (8 atoms, 60 k-points, 6 steps): 13 s on 4 vCPUs (AMD EPYC).", "r²SCAN relaxation (8 atoms, 210 k-points, 2 steps): 5 s on 16 vCPUs (AMD EPYC).", "r²SCAN0 relaxation (8 atoms, 32 k-points, 8 steps): 28 s on 16 vCPUs (AMD EPYC).", "r²SCAN single point with band energies, 3 runs (8 atoms, 60 k-points): from 5 s (bands at 20 k-points) to 9 s (bands at 136 k-points) on 4 vCPUs (AMD EPYC), summing to 20 s.", "r²SCAN0 single point with band energies (8 atoms, 96 k-points, bands at 3 k-points): 16 s on 16 vCPUs (AMD EPYC).", "Together these used 17 vCPU-minutes."]}}